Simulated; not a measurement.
{"series": "On β-ZrF₄(100), one Zr atom takes one NH₂ after another", "what_changes": "their number", "about": "These values are gathered from the members' own records, and the series may have further members that aren't given here. A pair of members is compared in the methods that have both. The methods disagree on it if two put it in opposite orders, each by more than any stated margin, and it's otherwise too close to tell if one is within that margin. Signs are counted likewise. A percentage is null where the mean size is within the margin. Agreement between methods doesn't show that they're right.", "quantities": [{"quantity": "the energy to take up the last ligand from its acid, in eV", "methods_and_checks": ["A model of a step in thermal atomic layer etching. Materials and reagents are varied systematically, so this pair needn't be a known or workable etch. Each value is the energy of its equation's right side less the left, so a large positive one is a very unfavourable step. What isn't in square brackets is a gas. Each gas is the one written molecule, though some would condense or form dimers, as those of Al and Ga do strongly. Plane-wave PAW DFT, with no zero-point terms. Learned potentials proposed the structures, r²SCAN+rVV10 converged them, and any other method is a single point on those. RPBE has no dispersion term, so can put a state that dispersion binds, as it does a large adsorbed molecule, far too high. This sort missed our check against the temperatures at which chlorosilanes and TiCl₄ begin to etch fluoride powders, which tests only an order. Over 17 cases, the energy of an atom's whole removal from one flat face in r²SCAN+rVV10 put 28 of 38 like pairs (74%) in the measured order, where the mark was 75% and chance gives 50%. Those cases rest on seven slabs, and no other ligand or sort of surface was tested. With two or more ligands on the atom, one search alone can miss a far lower form. "], "members": [{"member": "1", "note": "[surface] + NH₃ → [Zr with 1 NH₂] + HF.", "r²SCAN+rVV10": 0.89, "HSE06-D3(BJ)": 0.78, "rev-vdW-DF2": 0.84, "RPBE": 0.99, "ωB97M-V": 0.84}, {"member": "2", "note": "[Zr with 1 NH₂] + NH₃ → [Zr with 2 NH₂] + HF. By a learned potential, the surface with 2 NH₂ on its Zr atom and 2 F fewer is metastable by about 0.9 eV.", "r²SCAN+rVV10": 0.95, "HSE06-D3(BJ)": 0.82, "rev-vdW-DF2": 0.9, "RPBE": 1.02, "ωB97M-V": 0.91}, {"member": "3", "note": "[Zr with 2 NH₂] + NH₃ → [Zr with 3 NH₂] + HF. By a learned potential, the surface with 2 NH₂ on its Zr atom and 2 F fewer is metastable by about 0.9 eV.", "r²SCAN+rVV10": 1.02, "HSE06-D3(BJ)": 0.95, "rev-vdW-DF2": 0.99, "RPBE": 1.15, "ωB97M-V": 0.98}, {"member": "4", "note": "[Zr with 3 NH₂] + NH₃ → [Zr with 4 NH₂] + HF. By a learned potential, the surface with 4 NH₂ on its Zr atom and 4 F fewer is metastable by about 0.9 eV.", "r²SCAN+rVV10": 1.27, "HSE06-D3(BJ)": 1.17, "rev-vdW-DF2": 1.24, "RPBE": 1.52, "ωB97M-V": 1.24}], "agreement": {"margin": 0.03, "all methods but RPBE": {"on_each_member's_sign": {"agree": 4, "disagree": 0}, "on_each_pair's_order": {"agree": 6, "disagree": 0}}, "all methods": {"on_each_member's_sign": {"agree": 4, "disagree": 0}, "on_each_pair's_order": {"agree": 5, "disagree": 0, "too_close_to_tell": 1}}, "HSE06-D3(BJ) against r²SCAN+rVV10": {"on_each_member's_sign": {"agree": 4, "disagree": 0}, "on_each_pair's_order": {"agree": 6, "disagree": 0}, "mean_difference": -0.103, "mean_absolute_difference_as_percent_of_the_mean_size": 9.9, "mean_absolute_difference_in_changes_between_members_as_percent_of_their_mean_size": 15.7}, "rev-vdW-DF2 against r²SCAN+rVV10": {"on_each_member's_sign": {"agree": 4, "disagree": 0}, "on_each_pair's_order": {"agree": 6, "disagree": 0}, "mean_difference": -0.04, "mean_absolute_difference_as_percent_of_the_mean_size": 3.9, "mean_absolute_difference_in_changes_between_members_as_percent_of_their_mean_size": 6.6}, "ωB97M-V against r²SCAN+rVV10": {"on_each_member's_sign": {"agree": 4, "disagree": 0}, "on_each_pair's_order": {"agree": 6, "disagree": 0}, "mean_difference": -0.04, "mean_absolute_difference_as_percent_of_the_mean_size": 3.9, "mean_absolute_difference_in_changes_between_members_as_percent_of_their_mean_size": 5.0}, "RPBE against r²SCAN+rVV10": {"on_each_member's_sign": {"agree": 4, "disagree": 0}, "on_each_pair's_order": {"agree": 5, "disagree": 0, "too_close_to_tell": 1}, "mean_difference": 0.137, "mean_absolute_difference_as_percent_of_the_mean_size": 13.3, "mean_absolute_difference_in_changes_between_members_as_percent_of_their_mean_size": 47.1}}}, {"quantity": "the energy for the atom to leave with its ligands, in eV", "methods_and_checks": ["A model of a step in thermal atomic layer etching. Materials and reagents are varied systematically, so this pair needn't be a known or workable etch. Each value is the energy of its equation's right side less the left, so a large positive one is a very unfavourable step. What isn't in square brackets is a gas. Each gas is the one written molecule, though some would condense or form dimers, as those of Al and Ga do strongly. Plane-wave PAW DFT, with no zero-point terms. Learned potentials proposed the structures, r²SCAN+rVV10 converged them, and any other method is a single point on those. RPBE has no dispersion term, so can put a state that dispersion binds, as it does a large adsorbed molecule, far too high. This sort missed our check against the temperatures at which chlorosilanes and TiCl₄ begin to etch fluoride powders, which tests only an order. Over 17 cases, the energy of an atom's whole removal from one flat face in r²SCAN+rVV10 put 28 of 38 like pairs (74%) in the measured order, where the mark was 75% and chance gives 50%. Those cases rest on seven slabs, and no other ligand or sort of surface was tested. With two or more ligands on the atom, one search alone can miss a far lower form. "], "members": [{"member": "1", "note": "[Zr with 1 NH₂] → [vacancy] + ZrF₃(NH₂).", "r²SCAN+rVV10": 3.83, "HSE06-D3(BJ)": 3.5, "rev-vdW-DF2": 2.95, "RPBE": 0.92, "ωB97M-V": 3.87}, {"member": "2", "note": "[Zr with 2 NH₂] → [vacancy] + ZrF₂(NH₂)₂. By a learned potential, the surface with 2 NH₂ on its Zr atom and 2 F fewer is metastable by about 0.9 eV.", "r²SCAN+rVV10": 4.17, "HSE06-D3(BJ)": 3.89, "rev-vdW-DF2": 3.29, "RPBE": 1.18, "ωB97M-V": 4.21}, {"member": "3", "note": "[Zr with 3 NH₂] → [vacancy] + ZrF(NH₂)₃. By a learned potential, the surface with 3 NH₂ on its Zr atom and 3 F fewer is metastable by about 0.8 eV.", "r²SCAN+rVV10": 4.47, "HSE06-D3(BJ)": 4.19, "rev-vdW-DF2": 3.59, "RPBE": 1.35, "ωB97M-V": 4.51}, {"member": "4", "note": "[Zr with 4 NH₂] → [vacancy] + Zr(NH₂)₄. By a learned potential, the surface with 4 NH₂ on its Zr atom and 4 F fewer is metastable by about 0.9 eV.", "r²SCAN+rVV10": 4.62, "HSE06-D3(BJ)": 4.36, "rev-vdW-DF2": 3.72, "RPBE": 1.25, "ωB97M-V": 4.64}], "agreement": {"margin": 0.03, "all methods but RPBE": {"on_each_member's_sign": {"agree": 4, "disagree": 0}, "on_each_pair's_order": {"agree": 6, "disagree": 0}}, "all methods": {"on_each_member's_sign": {"agree": 4, "disagree": 0}, "on_each_pair's_order": {"agree": 5, "disagree": 1}}, "HSE06-D3(BJ) against r²SCAN+rVV10": {"on_each_member's_sign": {"agree": 4, "disagree": 0}, "on_each_pair's_order": {"agree": 6, "disagree": 0}, "mean_difference": -0.287, "mean_absolute_difference_as_percent_of_the_mean_size": 6.7, "mean_absolute_difference_in_changes_between_members_as_percent_of_their_mean_size": 7.9}, "rev-vdW-DF2 against r²SCAN+rVV10": {"on_each_member's_sign": {"agree": 4, "disagree": 0}, "on_each_pair's_order": {"agree": 6, "disagree": 0}, "mean_difference": -0.885, "mean_absolute_difference_as_percent_of_the_mean_size": 20.7, "mean_absolute_difference_in_changes_between_members_as_percent_of_their_mean_size": 2.2}, "ωB97M-V against r²SCAN+rVV10": {"on_each_member's_sign": {"agree": 4, "disagree": 0}, "on_each_pair's_order": {"agree": 6, "disagree": 0}, "mean_difference": 0.035, "mean_absolute_difference_as_percent_of_the_mean_size": 0.8, "mean_absolute_difference_in_changes_between_members_as_percent_of_their_mean_size": 2.2}, "RPBE against r²SCAN+rVV10": {"on_each_member's_sign": {"agree": 4, "disagree": 0}, "on_each_pair's_order": {"agree": 5, "disagree": 1}, "mean_difference": -3.1, "mean_absolute_difference_as_percent_of_the_mean_size": 72.5, "mean_absolute_difference_in_changes_between_members_as_percent_of_their_mean_size": 56.6}}}, {"quantity": "the energy of the whole removal from this site, in eV", "methods_and_checks": ["A model of a step in thermal atomic layer etching. Materials and reagents are varied systematically, so this pair needn't be a known or workable etch. Each value is the energy of its equation's right side less the left, so a large positive one is a very unfavourable step. What isn't in square brackets is a gas. Each gas is the one written molecule, though some would condense or form dimers, as those of Al and Ga do strongly. Plane-wave PAW DFT, with no zero-point terms. Learned potentials proposed the structures, r²SCAN+rVV10 converged them, and any other method is a single point on those. RPBE has no dispersion term, so can put a state that dispersion binds, as it does a large adsorbed molecule, far too high. This sort missed our check against the temperatures at which chlorosilanes and TiCl₄ begin to etch fluoride powders, which tests only an order. Over 17 cases, the energy of an atom's whole removal from one flat face in r²SCAN+rVV10 put 28 of 38 like pairs (74%) in the measured order, where the mark was 75% and chance gives 50%. Those cases rest on seven slabs, and no other ligand or sort of surface was tested. With two or more ligands on the atom, one search alone can miss a far lower form. "], "members": [{"member": "1", "note": "[surface] + NH₃ → [vacancy] + ZrF₃(NH₂) + HF.", "r²SCAN+rVV10": 4.71, "HSE06-D3(BJ)": 4.28, "rev-vdW-DF2": 3.78, "RPBE": 1.91, "ωB97M-V": 4.71}, {"member": "2", "note": "[surface] + 2 NH₃ → [vacancy] + ZrF₂(NH₂)₂ + 2 HF.", "r²SCAN+rVV10": 6.0, "HSE06-D3(BJ)": 5.49, "rev-vdW-DF2": 5.03, "RPBE": 3.19, "ωB97M-V": 5.96}, {"member": "3", "note": "[surface] + 3 NH₃ → [vacancy] + ZrF(NH₂)₃ + 3 HF.", "r²SCAN+rVV10": 7.33, "HSE06-D3(BJ)": 6.73, "rev-vdW-DF2": 6.31, "RPBE": 4.51, "ωB97M-V": 7.24}, {"member": "4", "note": "[surface] + 4 NH₃ → [vacancy] + Zr(NH₂)₄ + 4 HF.", "r²SCAN+rVV10": 8.74, "HSE06-D3(BJ)": 8.07, "rev-vdW-DF2": 7.69, "RPBE": 5.93, "ωB97M-V": 8.6}], "agreement": {"margin": 0.03, "all methods but RPBE": {"on_each_member's_sign": {"agree": 4, "disagree": 0}, "on_each_pair's_order": {"agree": 6, "disagree": 0}}, "all methods": {"on_each_member's_sign": {"agree": 4, "disagree": 0}, "on_each_pair's_order": {"agree": 6, "disagree": 0}}, "HSE06-D3(BJ) against r²SCAN+rVV10": {"on_each_member's_sign": {"agree": 4, "disagree": 0}, "on_each_pair's_order": {"agree": 6, "disagree": 0}, "mean_difference": -0.552, "mean_absolute_difference_as_percent_of_the_mean_size": 8.3, "mean_absolute_difference_in_changes_between_members_as_percent_of_their_mean_size": 6.0}, "rev-vdW-DF2 against r²SCAN+rVV10": {"on_each_member's_sign": {"agree": 4, "disagree": 0}, "on_each_pair's_order": {"agree": 6, "disagree": 0}, "mean_difference": -0.993, "mean_absolute_difference_as_percent_of_the_mean_size": 14.8, "mean_absolute_difference_in_changes_between_members_as_percent_of_their_mean_size": 3.1}, "ωB97M-V against r²SCAN+rVV10": {"on_each_member's_sign": {"agree": 4, "disagree": 0}, "on_each_pair's_order": {"agree": 6, "disagree": 0}, "mean_difference": -0.0675, "mean_absolute_difference_as_percent_of_the_mean_size": 1.0, "mean_absolute_difference_in_changes_between_members_as_percent_of_their_mean_size": 3.5}, "RPBE against r²SCAN+rVV10": {"on_each_member's_sign": {"agree": 4, "disagree": 0}, "on_each_pair's_order": {"agree": 6, "disagree": 0}, "mean_difference": -2.81, "mean_absolute_difference_as_percent_of_the_mean_size": 42.0, "mean_absolute_difference_in_changes_between_members_as_percent_of_their_mean_size": 0.4}}}, {"quantity": "the energy of the whole removal from the bulk crystal, in eV", "methods_and_checks": ["A model of a step in thermal atomic layer etching. Materials and reagents are varied systematically, so this pair needn't be a known or workable etch. Each value is the energy of its equation's right side less the left, so a large positive one is a very unfavourable step. What isn't in square brackets is a gas. Each gas is the one written molecule, though some would condense or form dimers, as those of Al and Ga do strongly. Plane-wave PAW DFT, with no zero-point terms. Learned potentials proposed the structures, r²SCAN+rVV10 converged them, and any other method is a single point on those. RPBE has no dispersion term, so can put a state that dispersion binds, as it does a large adsorbed molecule, far too high. This sort missed our check against the temperatures at which chlorosilanes and TiCl₄ begin to etch fluoride powders, which tests only an order. Over 17 cases, the energy of an atom's whole removal from one flat face in r²SCAN+rVV10 put 28 of 38 like pairs (74%) in the measured order, where the mark was 75% and chance gives 50%. Those cases rest on seven slabs, and no other ligand or sort of surface was tested. With two or more ligands on the atom, one search alone can miss a far lower form. "], "members": [{"member": "1", "note": "[Zr's share of the crystal] + NH₃ → ZrF₃(NH₂) + HF.", "r²SCAN+rVV10": 3.85, "HSE06-D3(BJ)": 3.46, "rev-vdW-DF2": 3.11, "RPBE": 1.63, "ωB97M-V": 3.84}, {"member": "2", "note": "[Zr's share of the crystal] + 2 NH₃ → ZrF₂(NH₂)₂ + 2 HF.", "r²SCAN+rVV10": 5.15, "HSE06-D3(BJ)": 4.68, "rev-vdW-DF2": 4.36, "RPBE": 2.92, "ωB97M-V": 5.09}, {"member": "3", "note": "[Zr's share of the crystal] + 3 NH₃ → ZrF(NH₂)₃ + 3 HF.", "r²SCAN+rVV10": 6.47, "HSE06-D3(BJ)": 5.92, "rev-vdW-DF2": 5.64, "RPBE": 4.24, "ωB97M-V": 6.37}, {"member": "4", "note": "[Zr's share of the crystal] + 4 NH₃ → Zr(NH₂)₄ + 4 HF.", "r²SCAN+rVV10": 7.89, "HSE06-D3(BJ)": 7.26, "rev-vdW-DF2": 7.01, "RPBE": 5.66, "ωB97M-V": 7.73}], "agreement": {"margin": 0.03, "all methods but RPBE": {"on_each_member's_sign": {"agree": 4, "disagree": 0}, "on_each_pair's_order": {"agree": 6, "disagree": 0}}, "all methods": {"on_each_member's_sign": {"agree": 4, "disagree": 0}, "on_each_pair's_order": {"agree": 6, "disagree": 0}}, "HSE06-D3(BJ) against r²SCAN+rVV10": {"on_each_member's_sign": {"agree": 4, "disagree": 0}, "on_each_pair's_order": {"agree": 6, "disagree": 0}, "mean_difference": -0.51, "mean_absolute_difference_as_percent_of_the_mean_size": 8.7, "mean_absolute_difference_in_changes_between_members_as_percent_of_their_mean_size": 6.0}, "rev-vdW-DF2 against r²SCAN+rVV10": {"on_each_member's_sign": {"agree": 4, "disagree": 0}, "on_each_pair's_order": {"agree": 6, "disagree": 0}, "mean_difference": -0.81, "mean_absolute_difference_as_percent_of_the_mean_size": 13.9, "mean_absolute_difference_in_changes_between_members_as_percent_of_their_mean_size": 3.4}, "ωB97M-V against r²SCAN+rVV10": {"on_each_member's_sign": {"agree": 4, "disagree": 0}, "on_each_pair's_order": {"agree": 6, "disagree": 0}, "mean_difference": -0.0825, "mean_absolute_difference_as_percent_of_the_mean_size": 1.4, "mean_absolute_difference_in_changes_between_members_as_percent_of_their_mean_size": 3.6}, "RPBE against r²SCAN+rVV10": {"on_each_member's_sign": {"agree": 4, "disagree": 0}, "on_each_pair's_order": {"agree": 6, "disagree": 0}, "mean_difference": -2.23, "mean_absolute_difference_as_percent_of_the_mean_size": 38.1, "mean_absolute_difference_in_changes_between_members_as_percent_of_their_mean_size": 0.2}}}]}